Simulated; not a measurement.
{"formula": "Zr2PdPt", "space_group": "Pmn2_1", "property": "orbital make-up of the electronic states", "method": {"name": "r²SCAN, with Löwdin's projections of the states", "program": "our DFT code", "known_error": "In our tests on 61 crystals, our DFT code and VASP agreed within 0.05 eV on a centre and 1 point on a share nine times in ten, but another choice of orbitals often changes a share by 10 to 60% of itself, and typically moves a centre by 0.1 eV, or by 0.3 for an early metal's d and 0.7 for a metal's p."}, "notes": ["Our DFT code projects the states on free atoms' orbitals, made orthogonal by Löwdin's method, and our own script averages over energy, so counts and shares are approximate.", "A shell's centre is the mean energy of the middle 80% of its filled states, over all its element's atoms, and its marks are the means around their 10% and 90% points. Its count includes its share of the bonds, so a formally empty shell has one too.", "Energies are from the Fermi level, and states are counted down to −12 eV, or −17 for Zr 4d. A shell may have gaps between its marks, so its centre is a mean and needn't be a level. Weight in a distant band can pull a mark far out, and the centre too.", "Densities of states are of both spins, and are converged to about 5%, except beside narrow peaks and in dips. Those at the Fermi level are averaged over about 0.1 eV, so beside a steep edge they take in its tail.", "The rest of the states lies in shells that aren't named, such as most elements' outer s, or in no orbital, as between the atoms. Most metals' empty p shells aren't projected on, so their neighbours' counts and shares take in part of that weight.", "These states are calculated without spin–orbit coupling, which would split Pt 5d."], "values": {"filled_shells": {"Zr 4d": {"electrons_per_atom": 2.9, "centre_eV": -2.54, "lower_mark_eV": -5.3, "upper_mark_eV": -0.3}, "Pd 4d": {"electrons_per_atom": 9.2, "centre_eV": -3.97, "lower_mark_eV": -5.3, "upper_mark_eV": -2.8}, "Pt 5d": {"electrons_per_atom": 8.8, "centre_eV": -4.21, "lower_mark_eV": -5.3, "upper_mark_eV": -2.8}}, "states_at_the_fermi_level_per_eV_per_atom": 0.66, "mean_states_per_eV_per_atom_in_ranges_from_the_fermi_level": {"−1.5 to 0 eV": 0.61, "−0.3 to 0 eV": 0.66, "0 to 0.3 eV": 0.72, "0 to 1.5 eV": 0.96}, "shares_at_the_fermi_level_percent": {"Zr 4d": 68, "Pd 4d": 5, "Pt 5d": 4, "the rest": 23}, "states_at_the_fermi_level_per_eV_per_atom_of_its_element": {"Zr 4d": 0.91, "Pd 4d": 0.13, "Pt 5d": 0.12}}, "structure": {"cell": {"a": 4.389, "b": 6.398, "c": 5.428}, "sites": [["Zr", "2a", 0, 0.069, 0], ["Zr", "2a", 0, 0.574, 0.2116], ["Pd", "2a", 0, 0.701, 0.6966], ["Pt", "2a", 0, 0.2076, 0.5134]], "relaxed_in": "r²SCAN", "starting_structure": "a guess, made by putting other elements into another crystal's structure, and relaxing or resizing it with learned potentials"}, "ground_state": {"method": "r²SCAN", "program": "our DFT code", "energy_above_hull_meV_per_atom": 8, "magnetic_order": "none"}, "notes_on_the_results": {"notes": ["Within 1.5 eV of the Fermi level the density of states, per eV and atom and averaged over about 0.1 eV, is highest (1.41) at +1.35 eV. Within 1.5 eV of the Fermi level it is lowest (0.41) at the lower end of that range.", "The remaining notes are on the crystal's structure and ground state.", "The crystal lies 8 meV per atom above another structure of this formula, one from OQMD in space group Amm2."]}, "run_times": {"this_property": ["Our DFT code, r²SCAN single point with density of states (8 atoms, 336 k-points, 1,980-point k-mesh for the density of states): 37 s on 16 vCPUs (AMD EPYC)."]}}